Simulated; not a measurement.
{"formula": "CuInTe2", "space_group": "I-42d", "property": "point defect", "of": {"defect": "Te vacancy"}, "method": {"name": "HSE06 supercell at one k-point, with the atoms held where r²SCAN+rVV10 left them after a search in PBEsol, and corrected for its size", "program": "VASP 6.6.1, with our DFT code for the band gap and the permittivities, our DFT code for the step to the valence-band top, and pydefect 0.10.1 for the correction", "known_error": "Seven anion vacancies' levels were 0.5 eV from measured ones on average. Any check of this hybrid's levels against measurement, here or in the notes, used r²SCAN's step from the supercell's highest filled level to the valence-band top. None was repeated with the hybrid's own step, which is used here. That step is calculated in our DFT code, and is taken to be the same in VASP."}, "notes": ["Only the nearest neighbours are listed, so longer bonds may be left out.", "The remaining notes are on the crystal's structure and ground state.", "The ground state's two gaps alone don't show whether spin–orbit coupling has inverted the bands.", "r²SCAN+rVV10 puts Cu's and Ag's filled d levels too high, so such a compound's gap is typically 0.6 to 1.1 eV too narrow, and can close.", "With spin–orbit coupling a gap in r²SCAN+rVV10 is usually too narrow, unless the bands are inverted, so it needn't be nearer the real one than the gap without."], "caution": "Some of these results are doubtful; see the notes after them.", "structure": {"cell": {"a": 6.197, "c": 12.416}, "sites": [["Cu", "4a", 0, 0, 0], ["In", "4b", 0, 0, 0.5], ["Te", "8d", 0.2157, 0.25, 0.125]], "relaxed_in": "r²SCAN+rVV10", "starting_structure": "a measured one from the Crystallography Open Database"}, "values": {"host_band_gap_eV": 1.02, "stable_charges": [0, -1, -2], "transition_levels": [{"charges": "0/-1", "above_valence_band_eV": 0.87, "below_conduction_band_eV": 0.16}, {"charges": "-1/-2", "above_valence_band_eV": 1.01, "below_conduction_band_eV": 0.01}]}, "ground_state": {"method": "r²SCAN+rVV10", "program": "our DFT code", "energy_above_hull_meV_per_atom": 0, "magnetic_order": "none"}, "notes_on_the_results": {"notes": ["Charges from +2 to −2 were calculated, in a supercell of 48 atoms whose images lie 11.6 Å apart. There, at one mean-value k-point, away from Γ, VASP relaxed 14 defect structures with PBEsol, and then, with r²SCAN+rVV10, the best at each charge that the defect held. A relaxation stops, often at its first step in the second functional, once it is predicted to gain under 4 meV more in the first or 8 meV in the second, and that gain is counted. One that runs out of steps may have up to 50 meV left. The size correction (after Kumagai and Oba) uses a static permittivity of 12.0 to 12.4 by axis, from our DFT code's perturbation theory with r²SCAN. That functional gives this crystal a direct gap of only 0.48 eV, so the permittivity is a rough one, from a coarse k-mesh that avoids the points of high symmetry.", "VASP then ran HSE06 on four of the defect's structures and on the perfect cell, with the atoms held. Those are the states that were stable in r²SCAN or might become so, and the hybrid hasn't tested any other charge. The valence-band top is the perfect cell's highest level, moved by HSE06's own step from its k-point to the true top, and the gap of 1.0 eV is HSE06's by our DFT code. These values leave out spin–orbit coupling, which narrows the ground state's gap by 0.18 eV. The step from the perfect cell's highest filled level to the valence-band top is 0.42 eV, by two HSE06 runs in our DFT code on r²SCAN+rVV10's structures: the perfect supercell at its one k-point, and the crystal's own cell on a k-mesh. Having only one k-point shifts that level, usually downwards through the exact exchange, and counting the step from it cancels that error.", "As the Fermi level rises through the gap, the defect's charge goes from 0 to −1, then −2. (0/−1) lies 0.87 eV above the valence-band top and 0.16 eV below the conduction-band bottom. (−1/−2) lies 1.01 eV above the valence-band top and 0.01 eV below the conduction-band bottom. No positive state was found to be stable in the gap (though the crossing (+2/0) lies only 0.16 eV inside the valence band).", "Counting from the valence-band top, the study from r²SCAN+rVV10's energies, in the same gap, has (0/−1) at 0.81 eV; (−1/−2) at 0.93 eV.", "At a charge of 0, its 2 nearest Cu (at first 2.57 Å away) move about 0.55 Å outwards, and its 2 nearest In (at first 2.81 Å away) move about 0.6 Å inwards. At a charge of −1, with one unpaired electron and 56% of the atoms' spin on two In and one Te, its 2 nearest Cu (at first 2.57 Å away) move about 0.55 Å outwards, and its 2 nearest In (at first 2.81 Å away) move about 0.75 Å inwards. At a charge of −2, one In atom nearby moves 1.5 Å towards the site, and then has 1 Cu at 2.82 Å, 2 Te at 3.06 Å and 1 In at 3.33 Å, while one other In atom moves 1.3 Å towards the site.", "That near the conduction-band bottom, and at so high a charge, (−1/−2) may not lie in the gap at all, given the error of the correction for the cell's size.", "The charge −1 is stable by only 0.07 eV, which is within this method's error, so it may not be stable at all."]}, "run_times": {"this_property": ["Our DFT code, r²SCAN single point, 2 runs (8 atoms): 7 s (36 k-points) and 10 s (144 k-points) on 4 vCPUs (AMD EPYC).", "Our DFT code, r²SCAN single point with band energies, 3 runs (8 atoms): from 9 s (75 k-points, bands at 4 k-points) to 18 s (5×5×5 k-mesh, bands at 61 k-points) on 4 vCPUs (AMD EPYC), summing to 38 s.", "Our DFT code, HSE06 single point with band energies (8 atoms, 75 k-points, bands at 1 k-point): 62 s on 16 vCPUs (AMD EPYC).", "Our DFT code, r²SCAN DFPT permittivity and Born charges with their ground state (8 atoms, 32 k-points): 6.4 min on 4 vCPUs (AMD EPYC).", "Our DFT code, r²SCAN DFPT Γ-point phonons with their ground state (8 atoms, 32 k-points): 18 min on 4 vCPUs (AMD EPYC).", "pydefect, finite-size charge corrections, 16 runs: 2 to 3 s each on 4 vCPUs (AMD EPYC), summing to 36 s.", "Our DFT code, HSE06 single point of the perfect supercell for the step to the valence-band top (48 atoms, 1 k-point): 17 s on 16 vCPUs (Intel Xeon).", "Our DFT code, HSE06 single point with band edges for the step to the valence-band top (8 atoms, 100 k-points): 18 s on 16 vCPUs (Intel Xeon).", "Its runs, timed or not, include those on the perfect crystal, and the semilocal search for the defect's structures."]}}